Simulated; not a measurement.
{"property": "core-level binding energies and their shifts (XPS)", "surface": "bare C54-TiSi₂(001)", "species": "N2H4 (hydrazine), adsorbed whole. 1 of its N is bonded to 1 Ti of the surface.", "structure_from": "r²SCAN+rVV10 in our DFT code relaxed it, after a search with a learned potential. It's the lowest structure found in which the adsorbate stays whole, and its reactions, which may lead lower, weren't searched for. In that functional it lies at -1.49 eV from the clean slab and the free adsorbate.", "series": ["Core levels after adsorption of N2H4 on bare silicides and aluminides, changing the compound"], "slab": "The slab was cut from the bulk crystal, with 4 atomic layers. The lowest 2 are held at the bulk's places. Here its cell has 32 Ti, 64 Si, 2 N and 4 H in all, on 1.57 nm², which makes 0.64 of the added species per nm². This four-layer slab takes a slight (2×1) distortion, which is calculated and not a measured one. The clean face is metastable, as a rearranged form of a slab of 96 atoms lies about 1.1 eV lower in r²SCAN+rVV10.", "definition": "A binding energy is the energy that takes one electron out of that atom's core shell, with the other electrons relaxed and the nuclei held, as in the main line of an X-ray photoelectron spectrum (XPS). It counts from the Fermi level. For a shift from a gas, the clean face's work function is added. A shift is this line less the other, so that a positive one is a higher binding energy. Its initial-state part is the change in the depth of the shell's Kohn–Sham level without a hole, and its final-state part is the rest, which is negative where the hole is better screened. Satellites, multiplets and vibrations are left out.", "method": "Plane-wave PAW DFT in VASP 6.6.1, in r²SCAN, RPBE and PBEsol, all on that one structure, with a cutoff of 450 eV, real-space projectors, Gaussian smearing of 0.15 eV, a Γ-centred 3×3 mesh, and the Coulomb kernel cut off across the vacuum. The PAW files are Ti_sv, Si_GW, N_GW and H. Each energy is the difference of two self-consistent total energies, with and without the hole (ΔSCF). The hole is spherical and has no spin, and the rest of the core is frozen. The runs have no spin. The electron goes to the Fermi level. Our own classical correction, for a charge and its mirror image with the calculated dipole, takes out the repulsion of the hole's periodic images. Charges are Bader's, from critic2, and count the hole's own. They're only a rough guide to a shift, since a hole makes its atom's basin swell, and the border between two atoms of one element moves easily. So a species' gain of Bader electrons overstates what the hole draws from the slab, most of all where its atom is bonded to the surface. A bond here is a distance within about 0.4 Å of the sum of two covalent radii.", "scale": "The calculation gives only differences, so each functional is made to match one measured line of each element, which no shift depends on: N 1s at 405.52 eV in NH3 gas (as given by Jana and Herbert, 2023); Ti 2p3/2 at 453.8 eV from the Fermi level in titanium (as given by the X-Ray Data Booklet); Si 2p3/2 at 107.1 eV in SiH4 gas (our estimate from the 107.3 eV that Ozaki et al., 2016 give for Si 2p, which we take for the doublet's centre).", "known_errors": "Our lab check was on faces of metals, clean and with atoms or small molecules. r²SCAN missed 19 measured shifts of the substrate's own top atoms by 0.07 eV on average, or 20% of their mean size (RPBE by 0.06 eV and PBEsol by 0.06 eV), and by 0.1 at most, and had the right sign in 15 of the 15 of 0.2 eV or more. It missed 34 binding energies by 0.20 eV on average, or 0.05% (RPBE by 0.26 eV and PBEsol by 0.27 eV), and by 0.7 at most. In a change of those from one species or surface to another it missed by 0.29 eV, or 23% of the changes' mean size. That met our own marks. It had no case like this one, with such a species on this sort of substrate, so these values' errors may be larger. The scale of Ti is set in a metallic crystal, and carries over to other materials less well. On such scales r²SCAN's binding energies of gases were off from measurements by -0.1 to +0.1 eV for Sn, -1.2 to -0.3 eV for Ti, -1.1 to -0.3 eV for Cr, +0.3 to +0.4 eV for Fe and +0.2 to +0.9 eV for Co (at most 0.3%), and no other element was tested. A distance between such a line and another element's has that error too, and shifts between like compounds should be surer. On the molecules by which we chose the PAW files, r²SCAN's shifts differed on average from those of all-electron PySCF, whose whole core relaxes, by 0.04 eV for N (1%; 8 molecules; 0.02 eV in the final-state part alone), 0.09 eV for Ti (3%; 3 molecules; 0.10 eV in the final-state part alone) and 0.18 eV for Si (7%; 6 molecules; 0.11 eV in the final-state part alone). In tests on Al, Cu or Ru, a line moved by 0.02 eV on average and 0.07 at most with the holes twice as far apart, at the same coverage (6 holes, in PBEsol); by 0.01 eV on average and 0.02 at most with a finer k-mesh (6 holes, in PBEsol); by 0.04 eV on average and 0.14 at most with a cutoff of 600 eV and exact projectors (6 holes, in r²SCAN). At the top of a tall species the holes' distance moved one by 0.11 eV. No thicker slab of a metal was tested. No shift of a surface species from a free molecule was checked against measurements, and such a one also has the error of the face's vacuum level. The lines are for this coverage, and include the field of the species in the other cells. In three PBEsol tests outside metals, a quarter of the coverage moved a line by 0.14 to 0.37 eV, or 14 to 27% of the species' change to the vacuum level. A line also depends on its structure: bonds 0.02 Å shorter moved one molecule's Hf 4f by 0.22 eV.", "substrate": {"about": "Its own lines are of a hole in a supercell of 108 atoms of the bulk crystal, at the slab's calculated lattice. The scales' crystals have lattices of their own, so even a pure metal's line can differ a little from the one that sets its scale.", "binding_energy_eV": {"Ti 2p3/2": {"r²SCAN": 453.35, "RPBE": 453.39, "PBEsol": 453.36}, "Si 2p3/2": {"r²SCAN": 98.97, "RPBE": 99.08, "PBEsol": 99.16}}, "clean_face's_work_function_eV": {"r²SCAN": 3.76, "RPBE": 3.66, "PBEsol": 3.84}, "work_function_with_the_species_in_r²SCAN_eV": 3.59}, "lines": [{"line": "N 1s", "atom": "N1", "which_is": "N in N2H4, bonded to 2 H and N, and to Ti of the surface", "atoms_like_it_with_itself": 1, "bond_lengths_ang": {"H": [1.02, 1.02], "N": [1.47], "surface Ti": [2.22]}, "height_over_the_clean_face's_outermost_heavy_atom_ang": 2.3, "binding_energy_eV": {"r²SCAN": 401.17, "RPBE": 401.05, "PBEsol": 401.07}, "shifts": [{"from": "free N2H4's N bonded to 2 H and N", "eV": {"r²SCAN": -1.03, "RPBE": -1.21, "PBEsol": -1.09}, "initial-state_part_in_r²SCAN_eV": 2.03, "final-state_part_in_r²SCAN_eV": -3.06}], "in_r²SCAN": {"bader_charge_without_and_with_the_hole_e": [-0.9, -1.05], "species'_gain_of_bader_electrons_with_the_hole": 0.45, "correction_for_the_hole's_images_already_included_eV": -0.01}}, {"line": "N 1s", "atom": "N2", "which_is": "N in N2H4, bonded to 2 H and N", "atoms_like_it_with_itself": 1, "bond_lengths_ang": {"H": [1.02, 1.02], "N": [1.47]}, "height_over_the_clean_face's_outermost_heavy_atom_ang": 3.0, "binding_energy_eV": {"r²SCAN": 400.19, "RPBE": 400.09, "PBEsol": 400.05}, "shifts": [{"from": "free N2H4's N bonded to 2 H and N", "eV": {"r²SCAN": -2.0, "RPBE": -2.18, "PBEsol": -2.11}, "initial-state_part_in_r²SCAN_eV": 1.12, "final-state_part_in_r²SCAN_eV": -3.12}], "in_r²SCAN": {"bader_charge_without_and_with_the_hole_e": [-0.77, -0.95], "species'_gain_of_bader_electrons_with_the_hole": 0.54, "correction_for_the_hole's_images_already_included_eV": -0.02}}, {"line": "Ti 2p3/2", "atom": "Ti3", "which_is": "surface Ti bonded to 8 Si, and to N of the species", "atoms_like_it_with_itself": 1, "bond_lengths_ang": {"Si": "2.58 to 2.93", "species N": [2.22]}, "height_over_the_clean_face's_outermost_heavy_atom_ang": 0.0, "binding_energy_eV": {"r²SCAN": 453.99, "RPBE": 453.98, "PBEsol": 453.95}, "shifts": [{"from": "the substrate's own line", "eV": {"r²SCAN": 0.64, "RPBE": 0.58, "PBEsol": 0.59}, "initial-state_part_in_r²SCAN_eV": 0.97, "final-state_part_in_r²SCAN_eV": -0.33}], "in_r²SCAN": {"bader_charge_without_and_with_the_hole_e": [1.33, 0.93], "correction_for_the_hole's_images_already_included_eV": 0.0}}], "agreement_of_the_functionals": {"shifts_whose_sign_they_agree_on": 3, "shifts_whose_sign_they_disagree_on": 0, "their_mean_span": "0.14 eV, or 11% of the shifts' mean size"}, "clean_face's_top_atoms'_binding_energies_in_r²SCAN_eV": ["Ti bonded to 8 Si, 0.1 Å deep: 453.74", "Ti bonded to 10 Si, 2.2 Å deep: 453.35", "Ti bonded to 10 Si, 2.1 Å deep: 453.68"], "structure": {"about": "In Å, with z along the outward normal. The atoms with lines are numbered, and the rest of the species and the slab's nearest atoms follow.", "cell_ang": [[12.547, 0.0, 0.0], [-1.763, 12.492, 0.0], [0.0, 0.0, 20.0]], "atoms": ["N1 0.00 0.00 0.00", "N2 -1.09 -0.60 0.78", "Ti3 0.02 -0.07 -2.22", "H -1.93 -0.15 0.42", "H -1.16 -1.55 0.42", "H 0.05 0.97 0.30", "H 0.86 -0.42 0.35", "Si -0.40 1.23 -4.40", "Si 0.86 -2.53 -2.34", "Si 0.53 -1.37 -4.44", "Si 1.94 1.87 -2.27", "Si -2.70 0.62 -2.35", "Si 2.82 -0.51 -2.28", "Si -0.85 2.65 -2.24", "Si -1.68 -2.45 -2.35", "Ti -2.16 -0.89 -4.38", "Ti 2.33 0.67 -4.48"]}, "run_times": ["the ground state of a slab in VASP, in PBEsol and then RPBE and then r²SCAN (102 atoms): 1,626 s on 16 vCPUs (AMD EPYC).", "a core hole of a slab in VASP, in PBEsol and then RPBE and then r²SCAN, 3 runs (102 atoms): 3,217 to 4,084 s each on 16 vCPUs (AMD EPYC)."]}